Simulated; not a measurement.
{"formula": "ThU4O10", "space_group": "C2", "property": "refractive index and optical absorption", "method": {"name": "r²SCAN+U by independent particles, moved to HSE06's gap, without excitons, local fields, phonons or spin–orbit coupling", "program": "dft", "known_error": "We have no test on magnets, and in our tests on 54 other crystals with direct gaps over 1.2 eV, it missed the refractive index measured below the gap by 3% on average."}, "notes": ["In a magnet one shift for all transitions is crude, and those within an ion's own shell, which colour many such crystals, are missing. With uranium, spin–orbit coupling could lower the edge by anything from almost nothing to about 1.2 eV, and no value from this spectrum is corrected for that. If p, d or f levels of uranium form a band edge, spin–orbit coupling mixes them, which can brighten a weak or forbidden transition, though not one that parity forbids. r²SCAN+U misplaces the f levels of uranium, so the transitions from or to them are unreliable.", "Spin–orbit coupling, which is left out, splits a partly filled f shell, and may change the gap and this spectrum markedly.", "The onsets share the error of HSE06's gap. In our tests on four magnetic dioxides of actinides, HSE06 missed the measured gap by 0.3 eV on average.", "Coordinates of k are in the reciprocal axes of the conventional cell.", "The remaining notes are on the crystal's structure and ground state.", "The ground state's moments on uranium are the spins alone, without the orbital moments that spin–orbit coupling brings. The real moments on uranium, and their order, may be quite different, or they may vanish.", "An order of f orbitals can distort a crystal far more here than it really does.", "In our tests on UO₂, CeO₂ and CeF₃, the gap in r²SCAN+U was about 1 to 3 eV too narrow (against the measured gaps in Chen and Kaltsoyannis, J. Phys. Chem. C 126, 11426, 2022; Lukens et al., Chemical Science, 2023; and Itoh et al., Journal of Luminescence, 2009).", "With spin–orbit coupling a gap in r²SCAN+U is usually too narrow, so it needn't be nearer the real one than the gap without.", "r²SCAN+U can choose the wrong magnetic order, or give one to a crystal that really has none."], "caution": "The crystal's structure or ground state is in some doubt; see the notes after the results.", "values": {"refractive_index_at_long_wavelengths": 2.21, "electronic_permittivity": 4.86, "refractive_index_at_589_nm": 2.31, "refractive_index_at_589_nm_by_polarisation": {"along c": 2.28, "along b": 2.3, "perpendicular to the bc plane": 2.34}, "birefringence_at_long_wavelengths": 0.037, "birefringence_at_589_nm": 0.054, "abbe_number": null, "onset_of_direct_absorption_at_1_per_μm_eV": 2.71, "onset_above_band_gap_eV": 0.17, "onset_of_direct_absorption_at_10_per_μm_eV": 2.93, "direct_absorption_at_589_nm_per_μm": 0, "efficiency_of_an_ideal_solar_cell_0.5_μm_thick_by_direct_absorption_percent": 8.0}, "structure": {"cell": {"a": 27.703, "b": 3.904, "c": 3.903, "beta": 98.02}, "sites": [["Th", "2a", 0, 0, 0], ["U", "4c", 0.1012, 0.4839, 0.6149], ["U", "4c", 0.2003, 0.9859, 0.2153], ["O", "4c", 0.0514, 0.005, 0.5481], ["O", "4c", 0.0514, 0.5028, 0.0449], ["O", "4c", 0.1507, 0.4604, 0.1859], ["O", "4c", 0.1508, 0.9604, 0.6859], ["O", "4c", 0.25, 0.0102, 0.7491]], "relaxed_in": "r²SCAN+U (U = 1 eV on uranium)", "starting_structure": "a calculated one from the Materials Project"}, "ground_state": {"method": "r²SCAN+U", "program": "dft", "energy_above_hull_meV_per_atom": 6, "magnetic_order": "ferromagnetic", "kind_of_order_is_decided_in_this_method": false}, "notes_on_the_results": {"notes": ["Every transition is moved up by 1.29 eV, which makes the least direct gap 2.70 eV, as in HSE06. The band gap in HSE06 is 2.54 eV, and without phonons nothing is absorbed between the two.", "The transition across r²SCAN+U's least direct gap, at the zone-boundary point k = (0, 0, 0.5), is forbidden or nearly so: its Kane energy 2|p|²/m is under 0.01 eV. No transition at that point up to 3.0 eV higher has a mean Kane energy of 1 eV.", "The polarisations' onsets lie close together: their spread, from where one reaches 1 per μm to where all do, is 0.03 eV.", "Up to 10 eV, the mean ε₂, smoothed by 0.1 eV, has peaks of 2.1 at 3.2 eV and 3.9 at 6.8 eV.", "The mean index rises by 0.1465 from 656 to 486 nm, for an Abbe number of 8.9, which doesn't count, since the crystal absorbs at or near those wavelengths.", "Sunlight (AM1.5G) offers 5.7 mA/cm² above the band gap of 2.54 eV, of which a film 500 nm thick on a mirror, with no reflection at its front, absorbs 3.9 by direct transitions. With only the radiative loss of a perfect absorber with that gap, a film's efficiency would be 8.0%.", "The remaining notes are on the crystal's structure and ground state.", "The crystal's relaxation began in space group I4/mmm with 15 atoms in the primitive cell, and didn't keep that symmetry.", "The magnetic order is undecided, since an order that lay near or below parallel spins in rougher runs has no final run on this structure."]}, "run_times": {"this_property": ["HSE06 single point with band energies, 2 runs (15 atoms, 42 k-points, bands at 7 k-points, spin-polarised): 10 to 12 min each on 16 vCPUs.", "PBEsol+U single point, 2 runs (15 atoms, 20 k-points, spin-polarised): 31 s to 5.3 min each on 4 vCPUs (Intel Xeon).", "PBEsol+U search for the lowest filling of the orbitals (15 atoms, 20 k-points, spin-polarised, light settings): 3.0 min on 4 vCPUs (Intel Xeon).", "r²SCAN+U single point with independent-particle optics, 2 runs (15 atoms, 196 k-points, spin-polarised): 3.2 min (1 k-point for the optics, 80 empty bands) and 14 min (106 empty bands, k·p interpolation between the k-points) on 16 vCPUs.", "Together these used 11 vCPU-hours."]}}